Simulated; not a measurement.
{"material": "monolayer Sb₂Te₃ on Ga(010)", "family": "contacts to monolayer semiconductors", "design": {"channel": "Sb2Te3", "contact": "Ga", "face": null}, "system": "monolayer Sb₂Te₃ on Ga(010)", "channel": "Sb₂Te₃", "contact": "Ga", "contact_structure": "α-gallium", "contact_face": "(010)", "method": "One unstrained sheet on a slab of the contact, relaxed in r²SCAN+rVV10 by our DFT code, with 0.1 eV of Gaussian smearing, from a structure that the learned potential PET-MAD had chosen and relaxed. The free sheet's HSE06 band edges, with spin–orbit shifts from r²SCAN in VASP, are placed by the electrostatic potential at the sheet's innermost atoms. The values are the cells' weighted mean.", "check_against_measurements": {"summary": "Against published spectra of 18 monolayers on clean conductors (such as those of Bruix et al.), hole barriers were 0.20 eV off (root mean square, and 0.64 at worst), and the change from one channel to another 0.13 eV off, while three monolayer transistors' electron barriers (Xing et al. and Liu et al.) were 0.16 to 0.63 eV under the calculated ones. The change from one contact to another is much less sure: in those spectra it was 0.23 eV off, no better than predicting no change (0.20), and in devices, mostly of thicker flakes that were calculated as one sheet, it was 0.34 eV off against 0.42, a gain that rests on one laboratory's series, with only 5 of 14 large calculated changes measured at half their size or more. One more measured contact gave no result, as its relaxation didn't settle. A later comparison, with one spectrum each of MoSSe, WSSe, PtTe₂, phosphorene, arsenene and PbI₂ (such as that of Sakano et al.), was worse: their hole barriers were 0.38 eV off (0.73 for phosphorene), and a change of channel 0.41 eV, against 0.73 for predicting none. Beyond those, only the dichalcogenides of Mo and W, PtSe₂, InSe and GaSe were compared. The other properties, the metallic compounds and most of the other contacts weren't.", "properties": {"electron barrier": {"bar": "missed, with an error of 0.23 eV in a change of contact in spectra, against 0.20 for predicting no change, though it met the bar in devices and, over all the spectra, for a change of channel", "least_change_taken_as_resolved": "0.45 eV"}, "hole barrier": {"bar": "missed, with an error of 0.23 eV in a change of contact in spectra, against 0.20 for predicting no change, though it met the bar in devices and, over all the spectra, for a change of channel", "least_change_taken_as_resolved": "0.45 eV"}}, "failed": {"a barrier's change between two contacts, against spectra": "an error in a change of 0.23 eV, against a bar of 0.40 and 0.20 for predicting no change, though it beat that against devices"}}, "limits": "This is an ideal, clean and static contact to an undoped sheet, unlike a metal that is evaporated straight onto one. The free sheet's edges are moved rigidly, which leaves out the contact's screening of the gap and the mixing of their states. Barriers read from transistors can be far lower. Only pure Fe, Co and Ni have spin, and no charge density wave is looked for, though a contact's free top layer can relax into one. The sheet can shift one thin slab's work function by up to about 0.3 eV.", "caution": "Some of these results are doubtful; see the notes after them.", "definitions": "The electron barrier is the sheet's conduction edge less the Fermi level, and the hole barrier the Fermi level less its valence edge. The spacing is between the two facing planes of atoms. The work of separation parts the two without letting either relax.", "free_sheet": {"structure": "quintuple layer", "lattice_A": [4.263, 4.263], "ionisation_energy_eV": 5.16, "electron_affinity_eV": 4.426}, "values": {"electron_barrier_eV": -0.182, "hole_barrier_eV": 0.916, "work_function_of_slab_underside_eV": 4.876, "vacuum_level_change_on_adding_sheet_eV": -0.474, "rigid_work_of_separation_J_per_m2": 0.663, "spacing_between_outer_planes_A": 2.461}, "cells": [{"contact_thickness": "6 planes", "contact_strains": [-0.0162, -0.0408], "area_A2": 94.44, "weight": 0.5, "values": {"electron_barrier_eV": -0.188, "hole_barrier_eV": 0.922, "work_function_of_slab_underside_eV": 4.843, "vacuum_level_change_on_adding_sheet_eV": -0.449, "rigid_work_of_separation_J_per_m2": 0.669, "spacing_between_outer_planes_A": 2.471}, "largest_force_eV_per_A": 0.014, "structure_from_learned_potential": {"cell_A": [[4.263, 0.0, 0.0], [0.0, 22.153, 0.0], [0.0, 0.0, 33.626]], "symbols": ["Sb", "Sb", "Te", "Te", "Te", "Sb", "Sb", "Te", "Te", "Te", "Sb", "Sb", "Te", "Te", "Te", "Sb", "Sb", "Te", "Te", "Te", "Sb", "Sb", "Te", "Te", "Te", "Sb", "Sb", "Te", "Te", "Te", "Ga", "Ga", "Ga", "Ga", "Ga", "Ga", "Ga", "Ga", "Ga", "Ga", "Ga", "Ga", "Ga", "Ga", "Ga", "Ga", "Ga", "Ga", "Ga", "Ga", "Ga", "Ga", "Ga", "Ga", "Ga", "Ga", "Ga", "Ga", "Ga", "Ga", "Ga", "Ga", "Ga", "Ga", "Ga", "Ga", "Ga", "Ga", "Ga", "Ga", "Ga", "Ga", "Ga", "Ga", "Ga", "Ga", "Ga", "Ga", "Ga", "Ga", "Ga", "Ga", "Ga", "Ga", "Ga", "Ga", "Ga", "Ga", "Ga", "Ga"], "positions_A": [[3.296, 16.131, 20.765], [3.239, 18.58, 24.782], [5.456, 17.37, 22.729], [3.214, 16.114, 26.468], [3.204, 18.65, 19.031], [5.311, 19.883, 20.866], [5.379, 22.285, 24.892], [7.468, 21.09, 22.847], [5.428, 19.757, 26.517], [5.282, 22.375, 19.061], [3.25, 23.565, 20.938], [3.226, 25.983, 24.93], [5.331, 24.751, 22.932], [3.218, 23.473, 26.614], [3.331, 26.034, 19.133], [5.424, 27.214, 20.972], [5.385, 29.687, 24.905], [7.568, 28.426, 22.962], [5.34, 27.226, 26.626], [5.426, 29.602, 19.087], [3.215, 30.847, 20.924], [3.276, 33.366, 24.833], [5.39, 32.105, 22.844], [3.295, 30.962, 26.595], [3.173, 33.237, 19.041], [5.389, 34.552, 20.835], [5.384, 37.041, 24.769], [7.468, 35.801, 22.751], [5.391, 34.635, 26.51], [5.485, 36.992, 18.939], [0.012, 17.754, 16.578], [0.028, 13.352, 16.681], [-0.026, 9.055, 16.84], [0.088, 4.458, 16.537], [-0.09, -0.023, 16.474], [2.085, 16.255, 16.576], [2.086, 11.83, 16.535], [2.291, 7.439, 16.495], [2.028, 2.815, 16.734], [2.208, 20.568, 16.817], [0.247, 19.972, 15.042], [0.009, 15.522, 15.026], [-0.214, 11.084, 14.993], [0.181, 6.759, 15.071], [-0.207, 2.284, 15.046], [2.336, 18.503, 14.983], [2.18, 14.022, 15.026], [1.884, 9.585, 15.037], [2.283, 5.108, 15.076], [1.958, 0.704, 15.04], [2.132, 17.722, 12.635], [2.132, 13.292, 12.635], [2.132, 8.861, 12.635], [2.132, 4.431, 12.635], [2.132, 0.0, 12.635], [0.0, 16.261, 12.635], [0.0, 11.83, 12.635], [0.0, 7.4, 12.635], [0.0, 2.969, 12.635], [0.0, 20.692, 12.635], [2.132, 19.938, 11.084], [2.132, 15.507, 11.084], [2.132, 11.076, 11.084], [2.132, 6.646, 11.084], [2.132, 2.215, 11.084], [0.0, 18.476, 11.084], [0.0, 14.046, 11.084], [0.0, 9.615, 11.084], [0.0, 5.185, 11.084], [0.0, 0.754, 11.084], [0.0, 17.722, 8.659], [0.0, 13.292, 8.659], [0.0, 8.861, 8.659], [0.0, 4.431, 8.659], [0.0, 0.0, 8.659], [2.132, 16.261, 8.659], [2.132, 11.83, 8.659], [2.132, 7.4, 8.659], [2.132, 2.969, 8.659], [2.132, 20.692, 8.659], [0.0, 19.938, 7.0], [0.0, 15.507, 7.0], [0.0, 11.076, 7.0], [0.0, 6.646, 7.0], [0.0, 2.215, 7.0], [2.132, 18.476, 7.0], [2.132, 14.046, 7.0], [2.132, 9.615, 7.0], [2.132, 5.185, 7.0], [2.132, 0.754, 7.0]]}, "structure_after_dft": {"cell_A": [[4.263, 0.0, 0.0], [0.0, 22.153, 0.0], [0.0, 0.0, 33.626]], "symbols": ["Sb", "Sb", "Te", "Te", "Te", "Sb", "Sb", "Te", "Te", "Te", "Sb", "Sb", "Te", "Te", "Te", "Sb", "Sb", "Te", "Te", "Te", "Sb", "Sb", "Te", "Te", "Te", "Sb", "Sb", "Te", "Te", "Te", "Ga", "Ga", "Ga", "Ga", "Ga", "Ga", "Ga", "Ga", "Ga", "Ga", "Ga", "Ga", "Ga", "Ga", "Ga", "Ga", "Ga", "Ga", "Ga", "Ga", "Ga", "Ga", "Ga", "Ga", "Ga", "Ga", "Ga", "Ga", "Ga", "Ga", "Ga", "Ga", "Ga", "Ga", "Ga", "Ga", "Ga", "Ga", "Ga", "Ga", "Ga", "Ga", "Ga", "Ga", "Ga", "Ga", "Ga", "Ga", "Ga", "Ga", "Ga", "Ga", "Ga", "Ga", "Ga", "Ga", "Ga", "Ga", "Ga", "Ga"], "positions_A": [[3.307, 16.159, 20.758], [3.258, 18.582, 24.78], [5.458, 17.363, 22.769], [3.278, 16.11, 26.471], [3.231, 18.65, 19.032], [5.322, 19.897, 20.871], [5.387, 22.296, 24.919], [7.475, 21.099, 22.853], [5.434, 19.779, 26.512], [5.37, 22.369, 19.11], [3.313, 23.589, 20.958], [3.291, 26.006, 24.982], [5.412, 24.782, 22.935], [3.224, 23.464, 26.641], [3.322, 26.045, 19.155], [5.436, 27.238, 20.977], [5.4, 29.69, 24.941], [7.569, 28.415, 22.982], [5.426, 27.186, 26.69], [5.411, 29.636, 19.116], [3.194, 30.876, 20.926], [3.249, 33.378, 24.854], [5.385, 32.077, 22.894], [3.289, 30.944, 26.62], [3.231, 33.248, 19.037], [5.45, 34.558, 20.823], [5.429, 37.047, 24.768], [7.524, 35.78, 22.774], [5.383, 34.629, 26.535], [5.467, 37.015, 18.991], [0.003, 17.706, 16.523], [-0.02, 13.349, 16.712], [-0.038, 9.059, 16.795], [0.073, 4.387, 16.45], [-0.103, -0.034, 16.495], [2.091, 16.25, 16.552], [2.068, 11.868, 16.486], [2.236, 7.454, 16.451], [2.026, 2.757, 16.766], [2.173, 20.564, 16.794], [0.156, 19.957, 15.029], [-0.016, 15.476, 15.003], [-0.148, 11.125, 14.998], [0.128, 6.731, 15.06], [-0.23, 2.211, 15.013], [2.245, 18.493, 14.989], [2.136, 14.038, 15.002], [1.948, 9.623, 15.015], [2.245, 5.096, 15.068], [1.946, 0.652, 15.025], [2.132, 17.722, 12.616], [2.132, 13.292, 12.616], [2.132, 8.861, 12.616], [2.132, 4.431, 12.616], [2.132, 0.0, 12.616], [0.0, 16.261, 12.616], [0.0, 11.83, 12.616], [0.0, 7.4, 12.616], [0.0, 2.969, 12.616], [0.0, 20.692, 12.616], [2.132, 19.938, 11.088], [2.132, 15.507, 11.088], [2.132, 11.076, 11.088], [2.132, 6.646, 11.088], [2.132, 2.215, 11.088], [0.0, 18.476, 11.088], [0.0, 14.046, 11.088], [0.0, 9.615, 11.088], [0.0, 5.185, 11.088], [0.0, 0.754, 11.088], [0.0, 17.722, 8.672], [0.0, 13.292, 8.672], [0.0, 8.861, 8.672], [0.0, 4.431, 8.672], [0.0, 0.0, 8.672], [2.132, 16.261, 8.672], [2.132, 11.83, 8.672], [2.132, 7.4, 8.672], [2.132, 2.969, 8.672], [2.132, 20.692, 8.672], [0.0, 19.938, 6.994], [0.0, 15.507, 6.994], [0.0, 11.076, 6.994], [0.0, 6.646, 6.994], [0.0, 2.215, 6.994], [2.132, 18.476, 6.994], [2.132, 14.046, 6.994], [2.132, 9.615, 6.994], [2.132, 5.185, 6.994], [2.132, 0.754, 6.994]]}}, {"contact_thickness": "8 planes", "contact_strains": [-0.0162, -0.0408], "area_A2": 94.44, "weight": 0.5, "values": {"electron_barrier_eV": -0.176, "hole_barrier_eV": 0.91, "work_function_of_slab_underside_eV": 4.908, "vacuum_level_change_on_adding_sheet_eV": -0.5, "rigid_work_of_separation_J_per_m2": 0.656, "spacing_between_outer_planes_A": 2.451}, "largest_force_eV_per_A": 0.027, "structure_from_learned_potential": {"cell_A": [[4.263, 0.0, 0.0], [0.0, 22.153, 0.0], [0.0, 0.0, 37.498]], "symbols": ["Sb", "Sb", "Te", "Te", "Te", "Sb", "Sb", "Te", "Te", "Te", "Sb", "Sb", "Te", "Te", "Te", "Sb", "Sb", "Te", "Te", "Te", "Sb", "Sb", "Te", "Te", "Te", "Sb", "Sb", "Te", "Te", "Te", "Ga", "Ga", "Ga", "Ga", "Ga", "Ga", "Ga", "Ga", "Ga", "Ga", "Ga", "Ga", "Ga", "Ga", "Ga", "Ga", "Ga", "Ga", "Ga", "Ga", "Ga", "Ga", "Ga", "Ga", "Ga", "Ga", "Ga", "Ga", "Ga", "Ga", "Ga", "Ga", "Ga", "Ga", "Ga", "Ga", "Ga", "Ga", "Ga", "Ga", "Ga", "Ga", "Ga", "Ga", "Ga", "Ga", "Ga", "Ga", "Ga", "Ga", "Ga", "Ga", "Ga", "Ga", "Ga", "Ga", "Ga", "Ga", "Ga", "Ga", "Ga", "Ga", "Ga", "Ga", "Ga", "Ga", "Ga", "Ga", "Ga", "Ga", "Ga", "Ga", "Ga", "Ga", "Ga", "Ga", "Ga", "Ga", "Ga", "Ga"], "positions_A": [[3.29, 16.119, 24.638], [3.234, 18.567, 28.654], [5.452, 17.357, 26.602], [3.209, 16.101, 30.339], [3.204, 18.636, 22.903], [5.307, 19.87, 24.738], [5.375, 22.273, 28.766], [7.465, 21.078, 26.718], [5.424, 19.744, 30.39], [5.275, 22.363, 22.936], [3.246, 23.553, 24.813], [3.22, 25.971, 28.802], [5.324, 24.739, 26.806], [3.214, 23.461, 30.487], [3.325, 26.021, 23.004], [5.419, 27.201, 24.844], [5.377, 29.675, 28.777], [7.562, 28.413, 26.834], [5.332, 27.214, 30.498], [5.424, 29.587, 22.959], [3.211, 30.834, 24.796], [3.27, 33.352, 28.705], [5.387, 32.091, 26.713], [3.288, 30.949, 30.467], [3.166, 33.224, 22.912], [5.384, 34.54, 24.706], [5.379, 37.027, 28.64], [7.462, 35.788, 26.622], [5.387, 34.621, 30.381], [5.482, 36.982, 22.811], [0.007, 17.744, 20.444], [0.027, 13.343, 20.55], [-0.028, 9.047, 20.711], [0.079, 4.452, 20.409], [-0.082, -0.031, 20.348], [2.083, 16.249, 20.45], [2.091, 11.829, 20.405], [2.28, 7.44, 20.364], [2.029, 2.819, 20.595], [2.204, 20.569, 20.684], [0.228, 19.965, 18.916], [0.005, 15.514, 18.9], [-0.201, 11.079, 18.872], [0.168, 6.752, 18.948], [-0.197, 2.277, 18.921], [2.317, 18.498, 18.866], [2.174, 14.022, 18.901], [1.895, 9.585, 18.912], [2.272, 5.106, 18.952], [1.969, 0.699, 18.921], [2.132, 17.722, 16.517], [2.132, 13.292, 16.517], [2.132, 8.861, 16.517], [2.132, 4.431, 16.517], [2.132, 0.0, 16.517], [0.0, 16.261, 16.517], [0.0, 11.83, 16.517], [0.0, 7.4, 16.517], [0.0, 2.969, 16.517], [0.0, 20.692, 16.517], [2.132, 19.938, 14.998], [2.132, 15.507, 14.998], [2.132, 11.076, 14.998], [2.132, 6.646, 14.998], [2.132, 2.215, 14.998], [0.0, 18.476, 14.998], [0.0, 14.046, 14.998], [0.0, 9.615, 14.998], [0.0, 5.185, 14.998], [0.0, 0.754, 14.998], [0.0, 17.722, 12.621], [0.0, 13.292, 12.621], [0.0, 8.861, 12.621], [0.0, 4.431, 12.621], [0.0, 0.0, 12.621], [2.132, 16.261, 12.621], [2.132, 11.83, 12.621], [2.132, 7.4, 12.621], [2.132, 2.969, 12.621], [2.132, 20.692, 12.621], [0.0, 19.938, 11.084], [0.0, 15.507, 11.084], [0.0, 11.076, 11.084], [0.0, 6.646, 11.084], [0.0, 2.215, 11.084], [2.132, 18.476, 11.084], [2.132, 14.046, 11.084], [2.132, 9.615, 11.084], [2.132, 5.185, 11.084], [2.132, 0.754, 11.084], [2.132, 17.722, 8.662], [2.132, 13.292, 8.662], [2.132, 8.861, 8.662], [2.132, 4.431, 8.662], [2.132, 0.0, 8.662], [0.0, 16.261, 8.662], [0.0, 11.83, 8.662], [0.0, 7.4, 8.662], [0.0, 2.969, 8.662], [0.0, 20.692, 8.662], [2.132, 19.938, 7.0], [2.132, 15.507, 7.0], [2.132, 11.076, 7.0], [2.132, 6.646, 7.0], [2.132, 2.215, 7.0], [0.0, 18.476, 7.0], [0.0, 14.046, 7.0], [0.0, 9.615, 7.0], [0.0, 5.185, 7.0], [0.0, 0.754, 7.0]]}, "structure_after_dft": {"cell_A": [[4.263, 0.0, 0.0], [0.0, 22.153, 0.0], [0.0, 0.0, 37.498]], "symbols": ["Sb", "Sb", "Te", "Te", "Te", "Sb", "Sb", "Te", "Te", "Te", "Sb", "Sb", "Te", "Te", "Te", "Sb", "Sb", "Te", "Te", "Te", "Sb", "Sb", "Te", "Te", "Te", "Sb", "Sb", "Te", "Te", "Te", "Ga", "Ga", "Ga", "Ga", "Ga", "Ga", "Ga", "Ga", "Ga", "Ga", "Ga", "Ga", "Ga", "Ga", "Ga", "Ga", "Ga", "Ga", "Ga", "Ga", "Ga", "Ga", "Ga", "Ga", "Ga", "Ga", "Ga", "Ga", "Ga", "Ga", "Ga", "Ga", "Ga", "Ga", "Ga", "Ga", "Ga", "Ga", "Ga", "Ga", "Ga", "Ga", "Ga", "Ga", "Ga", "Ga", "Ga", "Ga", "Ga", "Ga", "Ga", "Ga", "Ga", "Ga", "Ga", "Ga", "Ga", "Ga", "Ga", "Ga", "Ga", "Ga", "Ga", "Ga", "Ga", "Ga", "Ga", "Ga", "Ga", "Ga", "Ga", "Ga", "Ga", "Ga", "Ga", "Ga", "Ga", "Ga", "Ga", "Ga"], "positions_A": [[3.328, 16.16, 24.61], [3.271, 18.577, 28.631], [5.479, 17.367, 26.619], [3.292, 16.111, 30.318], [3.24, 18.645, 22.873], [5.316, 19.908, 24.709], [5.392, 22.293, 28.772], [7.481, 21.103, 26.686], [5.453, 19.779, 30.359], [5.384, 22.383, 22.95], [3.345, 23.6, 24.815], [3.316, 26.007, 28.841], [5.438, 24.784, 26.777], [3.231, 23.454, 30.492], [3.371, 26.073, 23.011], [5.473, 27.256, 24.826], [5.426, 29.695, 28.791], [7.603, 28.413, 26.84], [5.454, 27.172, 30.544], [5.44, 29.636, 22.948], [3.204, 30.886, 24.772], [3.257, 33.383, 28.712], [5.403, 32.065, 26.741], [3.316, 30.943, 30.47], [3.235, 33.256, 22.886], [5.463, 34.558, 24.679], [5.447, 37.054, 28.607], [7.533, 35.776, 26.628], [5.398, 34.629, 30.385], [5.49, 37.02, 22.852], [0.001, 17.686, 20.375], [-0.048, 13.347, 20.61], [-0.034, 9.084, 20.678], [0.058, 4.331, 20.269], [-0.108, -0.058, 20.349], [2.096, 16.243, 20.424], [2.041, 11.876, 20.342], [2.229, 7.478, 20.279], [2.006, 2.688, 20.7], [2.165, 20.544, 20.662], [0.133, 19.938, 18.9], [-0.017, 15.457, 18.876], [-0.158, 11.13, 18.874], [0.108, 6.72, 18.947], [-0.246, 2.181, 18.877], [2.225, 18.486, 18.866], [2.13, 14.041, 18.879], [1.943, 9.646, 18.88], [2.217, 5.078, 18.961], [1.94, 0.643, 18.9], [2.132, 17.722, 16.507], [2.132, 13.292, 16.507], [2.132, 8.861, 16.507], [2.132, 4.431, 16.507], [2.132, 0.0, 16.507], [0.0, 16.261, 16.507], [0.0, 11.83, 16.507], [0.0, 7.4, 16.507], [0.0, 2.969, 16.507], [0.0, 20.692, 16.507], [2.132, 19.938, 15.01], [2.132, 15.507, 15.01], [2.132, 11.076, 15.01], [2.132, 6.646, 15.01], [2.132, 2.215, 15.01], [0.0, 18.476, 15.01], [0.0, 14.046, 15.01], [0.0, 9.615, 15.01], [0.0, 5.185, 15.01], [0.0, 0.754, 15.01], [0.0, 17.722, 12.627], [0.0, 13.292, 12.627], [0.0, 8.861, 12.627], [0.0, 4.431, 12.627], [0.0, 0.0, 12.627], [2.132, 16.261, 12.627], [2.132, 11.83, 12.627], [2.132, 7.4, 12.627], [2.132, 2.969, 12.627], [2.132, 20.692, 12.627], [0.0, 19.938, 11.106], [0.0, 15.507, 11.106], [0.0, 11.076, 11.106], [0.0, 6.646, 11.106], [0.0, 2.215, 11.106], [2.132, 18.476, 11.106], [2.132, 14.046, 11.106], [2.132, 9.615, 11.106], [2.132, 5.185, 11.106], [2.132, 0.754, 11.106], [2.132, 17.722, 8.696], [2.132, 13.292, 8.696], [2.132, 8.861, 8.696], [2.132, 4.431, 8.696], [2.132, 0.0, 8.696], [0.0, 16.261, 8.696], [0.0, 11.83, 8.696], [0.0, 7.4, 8.696], [0.0, 2.969, 8.696], [0.0, 20.692, 8.696], [2.132, 19.938, 7.005], [2.132, 15.507, 7.005], [2.132, 11.076, 7.005], [2.132, 6.646, 7.005], [2.132, 2.215, 7.005], [0.0, 18.476, 7.005], [0.0, 14.046, 7.005], [0.0, 9.615, 7.005], [0.0, 5.185, 7.005], [0.0, 0.754, 7.005]]}}], "notes_on_the_results": {"known_limit": "For monolayer Sb₂Te₃ on Ga(010), the barriers depend on where in the sheet its HSE06 edges are lined up. If r²SCAN+rVV10's potential is read at the face that is away from the contact, in place of the innermost atoms, the electron barrier is about 0.12 eV higher, and the hole barrier as much lower, which is 16% of the sheet's gap. Which reading is the better is untested here, so that is an uncertainty, and not a correction. Both come from the same runs of our DFT code, and differ because the contact doesn't shift the potential evenly through the sheet.", "notes": ["in the slab's own method the sheet's conduction edge lies at +0.05 eV from the Fermi level, so with 0.1 eV of smearing electrons enter that band and hold the Fermi level there; the electron barrier uses HSE06's edge with its spin–orbit shift, which lies at −0.23 eV from that one", "a negative electron barrier means that there is none, and its size is overstated, by up to 0.23 eV, since in the slab's own method, which has no spin–orbit coupling, that band begins to fill so much later"]}, "run_times": ["starting structure from the learned potential PET-MAD, 2 runs (90 to 110 atoms): 59 to 66 s each on 16 vCPUs (AMD EPYC).", "r²SCAN+rVV10 relaxation in our DFT code (90 atoms): 1,452 s on 16 vCPUs (AMD EPYC).", "r²SCAN+rVV10 single point in our DFT code, 2 runs (90 to 110 atoms): 519 to 972 s each on 60 vCPUs (Intel Xeon).", "r²SCAN+rVV10 single points on the whole and its two parts in our DFT code (90 atoms): 360 s on 16 vCPUs (AMD EPYC).", "r²SCAN+rVV10 relaxation in our DFT code (110 atoms): 3,201 s on 60 vCPUs (Intel Xeon).", "r²SCAN+rVV10 single points on the whole and its two parts in our DFT code (110 atoms): 654 s on 60 vCPUs (Intel Xeon)."]}